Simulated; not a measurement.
{"formula": "Y2Ni2In", "space_group": "Cmmm", "property": "plasma frequency and Fermi velocity", "method": {"name": "r²SCAN", "program": "The DFT code and BoltzTraP2 26.3.1", "known_error": "In our tests on 28 metals, its plasma frequencies missed the measured ones by 13% in the median and were mostly too high, most of all in the magnets Fe and FeSn, at 1.7 and 2.6 times the measured."}, "notes": ["BoltzTraP2 interpolated the bands from 2268 irreducible k-points. The sums over the Fermi surface are at 300 K, without spin–orbit coupling. The plasma frequency is Drude's, unscreened. All electrons are taken to have one mean free path λ, which isn't calculated. Correlations that make electrons heavier are left out."], "structure": {"cell": {"a": 3.868, "b": 14.222, "c": 3.697}, "sites": [["Y", "4i", 0, 0.1374, 0], ["Ni", "4j", 0, 0.2995, 0.5], ["In", "2c", 0.5, 0, 0.5]], "relaxed_in": "r²SCAN", "starting_structure": "a calculated one from the Materials Project"}, "values": {"plasma_frequency_eV": 4.33, "rms_fermi_velocity_1e5_m_per_s": 5.34, "resistivity_times_mean_free_path_1e-16_ohm_m2": 14.6, "lowest_plasma_frequency_eV": 2.67, "highest_plasma_frequency_eV": 5.1, "resistivity_times_mean_free_path_along_best_axis_1e-16_ohm_m2": 10.4, "resistivity_times_mean_free_path_along_worst_axis_1e-16_ohm_m2": 32.8}, "ground_state": {"method": "r²SCAN", "program": "dft", "energy_above_hull_meV_per_atom": 0, "magnetic_order": "none"}, "notes_on_the_results": {"notes": ["The plasma frequency is 5.10 eV along a, 4.81 along c and 2.67 along b, with a root mean square of 4.33.", "The resistivity times λ is 10.4 × 10⁻¹⁶ Ω m² along a, 12.7 along c and 32.8 along b, with a harmonic mean of 14.6."]}, "run_times": {"this_property": ["r²SCAN single point with band energies, 5 runs (5 atoms, 448 k-points): from 14 s (bands at 138 k-points) to 26 s (bands at 335 k-points) on 4 vCPUs, summing to 1.8 min.", "r²SCAN single point with band energies, 3 runs (5 atoms, 448 k-points): from 13 s (bands at 860 k-points) to 18 s (bands at 1,134 k-points) on 16 vCPUs (AMD EPYC), summing to 45 s.", "BoltzTraP2, band interpolation and Boltzmann transport, 4 runs (5 atoms, 6 bands): from 4 s (138 irreducible k-points) to 34 s (2,268 irreducible k-points) on 4 vCPUs (AMD EPYC), summing to 50 s.", "Together these used 22 vCPU-minutes."]}}